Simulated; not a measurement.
{"material": "amorphous La₄₉Zr₂₅Al₁₅Hf₁₁ oxynitride with 6% N", "family": "amorphous high-κ oxides", "design": {"base": "La", "second": "Hf", "second_percent": 11, "third": "Al", "third_percent": 15, "fourth": "Zr", "fourth_percent": 25, "nitrogen": 6}, "nominal_atomic_percent": {"Al": 5.7, "Hf": 4.18, "La": 18.62, "N": 3.72, "O": 58.27, "Zr": 9.5}, "method": "The learned potential PET-MAD-S 1.6 cooled 6 melts of about 100 atoms (starting temperature 4000 to 4500 K) at 88 to 98 K/ps, with its pressure corrected to DFT's, to 45% of their starting temperature, and then to 300 K in a few ps. r²SCAN+rVV10 then relaxed each glass's atoms and volume at 0 K. Springs kept the hot anions from pairing. So fast a quench leaves more disorder than a real glass has, and the composition may really crystallise or unmix. VASP then calculated the cells in r²SCAN+rVV10 at one k-point, without spin. A cell counts as relaxed if no force is over 0.15 eV/Å. A learned potential proposes how the ions follow a strain or a field, and directions in which it slides are pinned. That can leave one cell's modulus a fifth too high. The moduli are Voigt's averages, an upper bound. Neighbours are counted within 1.32 times the cation's usual distance to its three nearest anions, and their means are over the cations. The mean bond length averages each kind of bond's median. The formation energy is from the elements' crystals and molecules, whose runs had their own cutoff and k-meshes, with no correction. The electrons' responses are plain r²SCAN's. The spectrum is of independent electrons on a finer mesh, with the empty bands raised by HSE06's shift. Tauc's line is fitted where α is 30,000 to 200,000 per cm, and no gap is given where it ends well below the cells' lowest transitions. The index is at 633 nm, from ε∞ in a finite field, with that spectrum's dispersion.", "check_against_measurements": {"summary": "Against measurements on dense films and bulk glasses of oxides and oxynitrides, this method's mean error, and its root-mean-square error in a change, were: density 1% low and 5% (45 cases); Young's modulus 18% low and 21% (29 cases); index 1% high and 3% (34 cases); dielectric constant κ 3% low and 37% (76 cases); Tauc gap 13% low and 23% (31 cases, and 1 with no value). Over amorphous materials of all sorts, they were 1% high and 2% for 50 bond lengths, and 1% high and 13% for 53 coordination numbers. No formation energy or thermal conductivity was compared.", "properties": {"density": {"bar": "met", "least_change_taken_as_resolved": "12%"}, "Young's modulus": {"bar": "missed, with an error in a change of 21% (23% among films), against a bar of 11% and 64% for predicting no change", "least_change_taken_as_resolved": "26%"}, "refractive index": {"bar": "missed, with an error in a change of 4.1% among films, against a bar of 3.5% and 19% for predicting no change", "least_change_taken_as_resolved": "7%"}, "dielectric constant κ": {"bar": "missed, with an error in a change of 37% (45% among films), against a bar of 15% and 90% for predicting no change", "least_change_taken_as_resolved": "57%"}, "Tauc gap": {"bar": "missed, with an error in a change of 23%, against a bar of 9% and 39% for predicting no change", "least_change_taken_as_resolved": "26%"}, "mean bond length": {"bar": "missed, with an error in a change of 2.7% among films, against a bar of 2% and 22% for predicting no change", "least_change_taken_as_resolved": "4%"}, "mean coordination number": {"bar": "missed, with an error in a change of 13% (15% among films), against a bar of 10% and 69% for predicting no change", "least_change_taken_as_resolved": "17%"}}}, "known_limit": "In the comparison with measurements, five of nine films with much La or Zr had a calculated κ of 1.6 to 1.8 times the measured one, though two of LaLuO₃ had a third too little. So a rise in κ that comes from adding either may not be real.", "density_g_per_cm3": {"mean": 6.004, "standard_error": 0.042, "cells": 6}, "youngs_modulus_gpa": {"mean": 94.768, "standard_error": 5.667, "cells": 6}, "refractive_index": {"mean": 2.074, "standard_error": 0.014, "cells": 4}, "static_dielectric_constant": {"mean": 21.487, "standard_error": 0.741, "cells": 4}, "tauc_gap_ev": {"mean": 4.525, "standard_error": 0.043, "cells": 4}, "mean_coordination": {"mean": 6.061, "standard_error": 0.067, "cells": 6}, "mean_bond_length_angstrom": {"mean": 2.28, "standard_error": 0.006, "cells": 6}, "formation_energy_ev_per_atom": {"mean": -3.519, "standard_error": 0.01, "cells": 6}, "reuss_lower_bound_on_youngs_modulus_gpa": 85.876, "neighbours": {"Al": {"N": {"number": 0.412, "median_distance_angstrom": 1.843}, "O": {"number": 3.824, "median_distance_angstrom": 1.789}}, "Hf": {"N": {"number": 0.52, "median_distance_angstrom": 2.065}, "O": {"number": 5.28, "median_distance_angstrom": 2.094}}, "La": {"N": {"number": 0.339, "median_distance_angstrom": 2.508}, "O": {"number": 6.429, "median_distance_angstrom": 2.481}}, "N": {"Al": {"number": 0.636, "median_distance_angstrom": 1.843}, "Hf": {"number": 0.591, "median_distance_angstrom": 2.065}, "La": {"number": 1.727, "median_distance_angstrom": 2.508}, "Zr": {"number": 1.091, "median_distance_angstrom": 2.095}}, "O": {"Al": {"number": 0.371, "median_distance_angstrom": 1.789}, "Hf": {"number": 0.377, "median_distance_angstrom": 2.094}, "La": {"number": 2.057, "median_distance_angstrom": 2.481}, "Zr": {"number": 0.889, "median_distance_angstrom": 2.115}}, "Zr": {"N": {"number": 0.421, "median_distance_angstrom": 2.095}, "O": {"number": 5.456, "median_distance_angstrom": 2.115}}}, "spectrum": {"note": "Near and below the gap it includes the defect states that so fast a quench leaves.", "photon_energy_ev": [3.5, 4.0, 4.5, 5.0, 5.5, 6.0, 6.5, 7.0, 7.5], "epsilon_2": [0.0, 0.0, 0.027, 0.219, 0.755, 1.669, 2.943, 4.278, 4.836]}, "notes_on_the_results": {"remarks": ["HSE06's highest filled and lowest empty levels at Γ, which may be a defect's, lie 4.50, 4.66, 4.29, 4.46 eV apart in the cells. It puts the six levels on each side of the gap 0.99 eV further apart, on average, than r²SCAN does.", "Tauc's line is fitted to the cells' mean r²SCAN spectrum of independent electrons, raised by that much, where α is 30,000 to 200,000 cm⁻¹. α first reaches 10,000 cm⁻¹ at 4.85 eV and 100,000 cm⁻¹ at 5.60 eV.", "The cells' own indices are 2.066, 2.069, 2.114, 2.048, and those cells' mean density is 6.011 g/cm³."]}, "run_times": ["melt and quench on the learned potential PET-MAD-S 1.6 (with VASP's single points, to correct its pressure), 6 runs (100 atoms): 9,451 to 19,685 s each on 4 vCPUs (AMD EPYC).", "r²SCAN+rVV10 relaxation in VASP, 6 runs (100 atoms): 390 to 3,432 s each on 16 vCPUs (AMD EPYC, Intel Xeon).", "r²SCAN response to a field in VASP, 4 runs (100 atoms): 1,860 to 4,027 s each on 16 vCPUs (AMD EPYC, Intel Xeon).", "r²SCAN+rVV10 force constants in VASP, 4 runs (100 atoms): 1,189 to 1,345 s each on 16 vCPUs (AMD EPYC, Intel Xeon).", "r²SCAN+rVV10 elastic constants in VASP, 6 runs (100 atoms): 1,426 to 3,637 s each on 16 vCPUs (AMD EPYC, Intel Xeon).", "HSE06 levels in VASP, 4 runs (100 atoms): 374 to 564 s each on 16 vCPUs (AMD EPYC, Intel Xeon).", "r²SCAN optical spectrum in VASP, 4 runs (100 atoms): 918 to 1,509 s each on 16 vCPUs (AMD EPYC, Intel Xeon)."]}